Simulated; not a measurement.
{"formula": "Na5Ho4Si4O16F", "space_group": "I-4", "property": "relaxed structure and formation energy", "method": {"name": "r²SCAN", "program": "our DFT code", "known_error": "On compounds of trivalent lanthanides with 4f in the core in our tests, it missed measured volumes by 1.5% and five formation enthalpies by 0.1 eV per atom on average. Its competing phases and elements may have used any of our builds. Put on one zero, their energies agreed within 0.13 meV per atom in nine of ten, but about one magnetic run in fifty ended in another state."}, "notes": ["A learned potential took the relaxation's first steps, and DFT finished it. No distortion of lower symmetry was looked for, except any that an order of spins or orbitals brings, so the crystal may be unstable against one.", "The hull is built from a list of measured and predicted phases of these elements, in the same method. Most of those were relaxed by a learned potential and then loosely by DFT, which in a few left the potential's cell as it was.", "A label such as Na1 counts that element's sites, in the structure's order.", "Our list of phases has no other structure of this formula, so none was compared.", "Ho is calculated as trivalent, with its 4f electrons held in the core, so their moment and levels are left out. Its PAW file is pslibrary's, regenerated with an added f projector that was set by agreement with VASP.", "Holding 4f in the core leaves false steps in formation energy from one lanthanide to the next. In our tests against measurement, and relative to La₂O₃, the sesquioxides in plain r²SCAN are bound too weakly by 0.4 eV for each Pr, 0.25 for Nd and 0.1 for Sm, and too strongly by up to 0.1 for Tb to Er and 0.2 for Tm. Gd's and Lu's, with 4f in the valence, are 0.15 and 0.2 too weak on that scale. The steps are smaller in alloys. The energy above the hull mostly cancels these steps. A frozen 4f shell overstates the lanthanides' contraction. In our r²SCAN tests against measured cells, insulators' volumes were typically 2% too large with Pr or Nd and 1 to 2% too small with Dy to Tm, against 0.5% too large with Y, La or Lu.", "The gap in r²SCAN is usually too narrow, but the 4f levels that are left out, above all Pr's and Tb's, can really lie inside a wide gap, and make the real one narrower still."], "values": {"formation_energy_eV_per_atom": -3.223, "energy_above_hull_meV_per_atom": 0, "band_gap_eV": 5.7, "gap_is_direct": false, "least_direct_gap_eV": 5.75, "density_g_per_cm3": 5.43, "volume_Å3_per_atom": 11.84, "magnetic_order_without_4f_moments": "none", "dimensions_of_bonding": 3, "is_polar": false, "nearest_neighbours_Å": {"Si–O": 1.62, "Ho–O": 2.24, "Na–O": 2.32, "Ho–F": 2.48}, "neighbours": {"Na1": "8 O (4 at 2.53 and 4 at 2.78 Å) and 2 F at 2.69 Å", "Na2": "7 O at 2.32 to 2.85 Å [1 more O at 3.18 Å]", "Ho": "7 O at 2.24 to 2.49 Å and 1 F at 2.48 Å", "Si": "4 O (1 at 1.62, 2 at 1.63 and 1 at 1.64 Å) [SiO₄ tetrahedron, angles 103 to 113°]", "O1 and O2": "1 Si at 1.62 to 1.63 Å, 2 Ho at 2.24 to 2.33 Å and 2 Na at 2.53 to 2.82 Å", "O3": "1 Si at 1.63 Å, 4 Na at 2.32 to 2.85 Å and 1 Ho at 2.39 Å", "O4": "1 Si at 1.64 Å, 1 Na at 2.32 Å and 2 Ho at 2.34 and 2.49 Å", "F": "4 Ho at 2.48 Å and 2 Na at 2.69 Å"}, "shortest_distances_of_other_pairs_Å": {"Ho–Si": 2.93, "Na–Si": 3.06, "Na–Na": 3.17, "Na–Ho": 3.39, "Ho–Ho": 3.51}, "lowest_mixture_of_other_formulas": [{"formula": "NaHoSiO4", "space_group": "Pnma", "share_of_atoms": 0.933, "formation_energy_eV_per_atom": -3.241, "structure_is_by_analogy": true}, {"formula": "NaF", "space_group": "Fm-3m", "share_of_atoms": 0.067, "formation_energy_eV_per_atom": -2.951, "structure_is_from": "the Materials Project"}], "energy_above_that_mixture_meV_per_atom": -1}, "structure": {"cell": {"a": 11.491, "c": 5.382}, "sites": [["Na", "2a", 0, 0, 0], ["Na", "8g", 0.0892, 0.3947, 0.4903], ["Ho", "8g", 0.1153, 0.8182, 0.4757], ["Si", "8g", 0.1041, 0.2469, 0.9886], ["O", "8g", 0.0333, 0.2063, 0.7412], ["O", "8g", 0.0489, 0.1852, 0.2331], ["O", "8g", 0.1102, 0.3878, 0.0169], ["O", "8g", 0.2036, 0.7629, 0.0693], ["F", "2b", 0, 0, 0.5]], "relaxed_in": "r²SCAN", "before_relaxation": {"source": "a calculated one from the Materials Project", "space_group": "I-4", "cell": {"a": 11.486, "c": 5.381}, "sites": [["Na", "2a", 0, 0, 0], ["Na", "8g", 0.0888, 0.3944, 0.4902], ["Ho", "8g", 0.1152, 0.8181, 0.4765], ["Si", "8g", 0.1038, 0.2469, 0.9889], ["O", "8g", 0.0333, 0.2059, 0.7413], ["O", "8g", 0.0484, 0.1854, 0.2334], ["O", "8g", 0.1096, 0.3881, 0.0164], ["O", "8g", 0.2036, 0.7629, 0.0673], ["F", "2b", 0, 0, 0.5]]}}, "notes_on_the_results": {"notes": ["Through its 8 O and 2 F, Na1 shares faces with 8 Ho, edges with 4 Si, and corners with 10 Na. Through its 7 O, Na2 shares faces with 2 Ho, edges with 5 Na, 1 Ho and 2 Si, and corners with 4 Na, 2 Ho and 3 Si. Through its 7 O and 1 F, Ho shares faces with 4 Na and 2 Ho, edges with 1 Na and 2 Si, and corners with 2 Na, 3 Ho and 3 Si. Through its 4 O, Si shares edges with 3 Na and 2 Ho, and corners with 3 Na and 3 Ho.", "The formation energy is relative to bcc Na, hcp Ho (taken without spin, though weak 5d moments would lower that metal by about 20 meV per atom in r²SCAN with 4f frozen), diamond Si, O₂ molecules and F₂ molecules.", "The relaxed crystal is itself among the listed phases, one from the Materials Project, and the Materials Project or the COD lists a sample in its space group.", "No moments survive from a start with parallel spins.", "The band gap is indirect, from a point near k = (0, 0, 0.18) to Γ. At their nearest, the two edges' k-points lie 0.21 Å⁻¹ apart. The least direct gap lies at Γ. Here k is in the reciprocal axes of the conventional cell."]}, "run_times": {"relaxation_and_ground_state": ["The learned potential PET-OMat, first guess at the structure, which DFT may not use (30 atoms): 12 s on 4 vCPUs (Intel Xeon).", "Our DFT code, r²SCAN single point (30 atoms, 24 k-points, spin-polarised): 35 s on 4 vCPUs (AMD EPYC).", "Our DFT code, r²SCAN single point (30 atoms, 160 k-points): 20 s on 16 vCPUs (AMD EPYC).", "Our DFT code, r²SCAN relaxation (30 atoms, 24 k-points, 5 steps): 11 s on 16 vCPUs (AMD EPYC).", "Our DFT code, r²SCAN single point with band energies (30 atoms, 24 k-points, bands at 37 k-points): 17 s on 16 vCPUs (AMD EPYC).", "Our DFT code, r²SCAN single point with band energies (30 atoms, 24 k-points, bands at 9 k-points): 23 s on 4 vCPUs (AMD EPYC).", "Together these used 17 vCPU-minutes."]}}